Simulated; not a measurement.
{"formula": "HfZrO4", "space_group": "I4_1md", "property": "Bader charges", "method": {"name": "r²SCAN, with Bader's analysis of the density", "program": "our DFT code", "known_error": "In our tests on over 100 crystals, our DFT code's and VASP's mean charges of an element differed by 0.01 e in the median, and by about 0.3 e at most, in perchlorates, where our DFT code's match a calculation with all the electrons."}, "notes": ["A Bader charge is not an oxidation state: in a salt it's usually smaller, and in an alloy it also counts how the atoms share the space.", "Our own script averages the atoms' charges, and gives any maximum of the density on a bond between two like atoms of a non-metal or metalloid to those atoms.", "The values leave out spin–orbit coupling.", "The remaining notes are on the crystal's structure and ground state.", "The gap in r²SCAN is typically 20 to 30% too narrow, by our tests."], "structure": {"cell": {"a": 7.178, "c": 10.43}, "sites": [["Hf", "8b", 0, 0.2498, 0], ["Zr", "8b", 0, 0.2502, 0.501], ["O", "4a", 0, 0, 0.1514], ["O", "4a", 0, 0, 0.4016], ["O", "4a", 0, 0, 0.6531], ["O", "4a", 0, 0, 0.9029], ["O", "16c", 0.2482, 0.2489, 0.8488]], "relaxed_in": "r²SCAN", "starting_structure": "a calculated one from the Alexandria database"}, "values": {"mean_charges_e": {"Hf": 2.74, "Zr": 2.7, "O": -1.36}, "mean_basin_volumes_Å3": {"Hf": 9.8, "Zr": 9.8, "O": 11.9}}, "ground_state": {"method": "r²SCAN", "program": "our DFT code", "energy_above_hull_meV_per_atom": 37, "magnetic_order": "none"}, "run_times": {"this_property": ["Our DFT code, r²SCAN single point with Bader charges (24 atoms, 144 k-points): 45 s on 4 vCPUs (AMD EPYC)."]}}